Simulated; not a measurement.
{"formula": "Ge4Sb2Te7", "space_group": "R-3m", "property": "one free layer's structure and bands, and the energy to peel it off the crystal", "method": {"name": "r²SCAN+rVV10, with HSE06 for the gap that is marked so", "program": "dft", "known_error": "In our tests its exfoliation energies lay within the wide scatter of measurements for three crystals and 35% under the one measurement for a fourth, the gaps of 11 monolayers were on average a fifth narrower than tunnelling spectra give on a substrate (which itself narrows them), and the ionisation energies of three dichalcogenides were within 0.15 eV of the usual values on a substrate, so that with the narrow gaps their affinities came out 0.4 to 0.6 eV too large, while wide-gap BN's ionisation energy was 1.5 eV too small. Those tests were all without HSE06."}, "notes": ["The layer's other figures leave out spin–orbit coupling.", "The shortest contact between the crystal's layers is Te–Te.", "The layer was relaxed with about 14 Å of vacuum between its images, keeping its symmetry, and wasn't tested for distortions or unstable vibrations. Its cell is converged to about 0.3% by its stress, with any steps made between relaxations in fixed cells.", "The space group and the ground state are the bulk crystal's, as are the sizes of the errors in the later notes, though their warnings about the method hold for the layer too.", "The remaining notes are on the crystal's structure and ground state.", "The ground state's two gaps alone don't show whether spin–orbit coupling has inverted the bands.", "Without spin–orbit coupling, a narrow gap in r²SCAN+rVV10 of a compound of Sb, Te, Hg or Tl can be too wide as well as too narrow.", "With spin–orbit coupling a gap in r²SCAN+rVV10 is usually too narrow, unless the bands are inverted, so it needn't be nearer the real one than the gap without."], "caution": "Some of these results are doubtful; see the notes after them.", "values": {"exfoliation_energy_meV_per_Å2": 20.3, "exfoliation_energy_meV_per_atom": 24, "layer_band_gap_eV": 0.53, "layer_gap_is_direct": true, "layer_valence_top_at": "Γ", "layer_conduction_bottom_at": "Γ", "layer_band_gap_hse06_eV": 0.8, "layer_band_gap_with_spin_orbit_eV": 0.34, "layer_ionisation_energy_eV": 4.66, "layer_electron_affinity_eV": 4.13, "layer_magnetic_order": "none", "layer_thickness_between_outermost_nuclei_Å": 21.1, "layer_strain_when_freed_percent": -0.2, "layer_spacing_in_the_crystal_Å": 24.11, "shortest_contact_between_layers_Å": 3.9}, "structure": {"free_layer": {"layer_group_in_its_standard_setting": "p-3m1", "cell": {"a": 4.223, "b": 4.223, "gamma": 120.0}, "columns": ["element", "x", "y", "height_Å"], "atoms": [["Ge", 0.0, 0.0, -5.143], ["Ge", 0.3333, 0.6667, -1.712], ["Ge", 0.6667, 0.3333, 1.712], ["Ge", 0.0, 0.0, 5.143], ["Sb", 0.6667, 0.3333, -8.848], ["Sb", 0.3333, 0.6667, 8.848], ["Te", 0.0, 0.0, -10.552], ["Te", 0.3333, 0.6667, -6.809], ["Te", 0.6667, 0.3333, -3.405], ["Te", 0.0, 0.0, 0.0], ["Te", 0.3333, 0.6667, 3.405], ["Te", 0.6667, 0.3333, 6.809], ["Te", 0.0, 0.0, 10.552]], "relaxed_in": "r²SCAN+rVV10"}, "bulk_crystal": {"cell": {"a": 4.23, "c": 72.338}, "sites": [["Ge", "6c", 0, 0, 0.0708], ["Ge", "6c", 0, 0, 0.3098], ["Sb", "6c", 0, 0, 0.4553], ["Te", "3a", 0, 0, 0], ["Te", "6c", 0, 0, 0.1456], ["Te", "6c", 0, 0, 0.2394], ["Te", "6c", 0, 0, 0.3804]], "relaxed_in": "r²SCAN+rVV10", "starting_structure": "a calculated one, made by putting other elements into a structure from the Materials Project or the Crystallography Open Database and relaxing it with the learned potential PET-OMat"}}, "ground_state": {"method": "r²SCAN+rVV10", "program": "dft", "energy_above_hull_meV_per_atom": 27, "magnetic_order": "none"}, "notes_on_the_results": {"notes": ["Where the edges lie is less sure than the gap, since other valleys may come close.", "In HSE06, by the DFT code, at the same positions and without spin–orbit coupling, the layer's gap is 0.80 eV, direct or nearly so. The crystal's gap in HSE06 is 0.54 eV.", "In the DFT code's r²SCAN+rVV10, the layer's gap is 0.34 eV with spin–orbit coupling and 0.53 eV without. The gaps alone don't show whether it has inverted the bands."]}, "run_times": {"this_property": ["r²SCAN+rVV10 single point, 7 runs (13 atoms): from 10 s (64 k-points, cell with vacuum) to 24 s (128 k-points) on 4 vCPUs (AMD EPYC), summing to 2.0 min.", "r²SCAN+rVV10 single point (13 atoms, 128 k-points): 14 s on 16 vCPUs (AMD EPYC).", "r²SCAN+rVV10 relaxation in a fixed cell, 3 runs (13 atoms, 64 k-points, cell with vacuum): from 10 s (5 steps) to 11 s (4 steps) on 16 vCPUs (AMD EPYC), summing to 31 s.", "r²SCAN+rVV10 single point with band energies, 2 runs (13 atoms, 64 k-points, bands at 52 k-points, cell with vacuum): 14 to 17 s each on 16 vCPUs (AMD EPYC).", "r²SCAN+rVV10 single point with band energies, 2 runs (13 atoms, 64 k-points, cell with vacuum): 17 s (bands at 8 k-points) and 30 s (bands at 9 k-points) on 4 vCPUs.", "HSE06 single point with band energies, 3 runs (13 atoms, 49 k-points): from 45 s (bands at 3 k-points) to 68 s (bands at 7 k-points, cell with vacuum) on 16 vCPUs (AMD EPYC), summing to 2.7 min.", "r²SCAN+rVV10+SOC single point with band energies, 2 runs (13 atoms, 36 k-points, cell with vacuum): 13 s (with a search for the band edges over many further k-points) and 14 s (bands at 9 k-points) on 16 vCPUs (AMD EPYC).", "Together these used 82 vCPU-minutes."]}}